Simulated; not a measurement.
{"formula": "Sr2CuNpO6", "space_group": "C2/m", "property": "relaxed structure and formation energy", "method": {"name": "r²SCAN", "program": "dft", "known_error": "On compounds of Pa to Cm in our tests, with or without rVV10, it missed over 50 measured formation enthalpies by 0.07 to 0.08 eV per atom and 147 volumes by 2.2% on average."}, "notes": ["A learned potential took the relaxation's first steps, and DFT finished it. No distortion of lower symmetry was looked for, except any that an order of spins or orbitals brings, so the crystal may be unstable against one.", "The values with spin–orbit coupling rest on a further run, with no atom moved and the spins started along c. All the others leave it out. With Pa to Cm we haven't tested the coupling's effect on the formation energy against measurement, and it can differ much between functionals and between programs.", "The hull is built from a list of measured and predicted phases of these elements, in the same method. Most of those were relaxed by a learned potential and then loosely by DFT, which in a few left the potential's cell as it was.", "In our tests the cohesive energies of 22 transition metals missed by 0.4 eV per atom on average, and a compound carries its elements' errors in proportion.", "In our tests the cohesive energies of Th to Cm missed by up to 1 eV per atom.", "A label such as O1 counts that element's sites, in the structure's order.", "The formation energy is relative to fcc Sr (ferromagnetic in r²SCAN, unlike the real metal; the moments lower that metal by about 8 meV per Sr atom), fcc Cu, α-Np and O₂ molecules.", "Our list of phases has no other structure of this formula, so none was compared.", "A partly filled 5f shell has several states in r²SCAN, and a calculation can end in one that is up to 0.1 eV per atom above the lowest, with another gap and another ranking of the magnetic orders.", "The moments on neptunium are the spins alone, without the orbital moment, which opposes the spin and is usually as large or larger. The real moments on neptunium, and their order, may be quite different, or they may vanish.", "Neptunium has no stable isotope, so this crystal is radioactive.", "Its gap is called direct or indirect in the zone of the magnetic cell, which is twice as large as the crystal's primitive cell and folds its bands. r²SCAN puts the filled 5f levels of neptunium too high and the empty ones too low, so the real gap may be much wider than r²SCAN's, as it was by 1.5 to 2 eV in our tests of three dioxides.", "r²SCAN can choose the wrong magnetic order, or give one to a crystal that really has none."], "structure": {"cell": {"a": 10.228, "b": 5.59, "c": 5.674, "beta": 121.77}, "sites": [["Sr", "4i", 0.2553, 0, 0.7776], ["Cu", "2a", 0, 0, 0], ["Np", "2d", 0, 0.5, 0.5], ["O", "4i", 0.2772, 0, 0.3618], ["O", "8j", 0.0455, 0.2423, 0.804]], "relaxed_in": "r²SCAN", "before_relaxation": {"source": "a calculated one from the Alexandria database", "space_group": "C2/m", "cell": {"a": 10.49, "b": 5.623, "c": 5.69, "beta": 121.24}, "sites": [["Sr", "4i", 0.2544, 0, 0.7802], ["Cu", "2a", 0, 0, 0], ["Np", "2d", 0, 0.5, 0.5], ["O", "4i", 0.2836, 0, 0.3748], ["O", "8j", 0.0504, 0.2432, 0.8075]]}}, "values": {"formation_energy_eV_per_atom": -2.75, "energy_above_hull_meV_per_atom": 31, "cohesive_energy_eV_per_atom": 5.64, "band_gap_eV": 1.15, "gap_is_direct": false, "least_direct_gap_eV": 1.47, "density_g_per_cm3": 6.89, "volume_Å3_per_atom": 13.79, "magnetic_order": "antiferromagnetic", "kind_of_order_is_decided_in_this_method": true, "net_moment_μB_per_formula_unit": 0.0, "formation_energy_with_spin_orbit_eV_per_atom": -2.779, "band_gap_with_spin_orbit_eV": 1.06, "dimensions_of_bonding": 3, "is_polar": false, "nearest_neighbours_Å": {"Cu–O": 1.96, "Np–O": 1.98, "Sr–O": 2.48}, "neighbours": {"Sr": "7 O at 2.48 to 2.88 Å [3 more O at 3.20 to 3.23 Å]", "Cu": "6 O (4 at 1.96 and 2 at 2.47 Å) [CuO₆ octahedron, uneven bonds]", "Np": "6 O (2 at 1.98 and 4 at 2.10 Å) [NpO₆ octahedron, angles 86 to 94°]", "O1": "1 Np at 1.98 Å, 1 Cu at 2.47 Å and 3 Sr (1 at 2.48 and 2 at 2.88 Å)", "O2": "1 Cu at 1.96 Å, 1 Np at 2.10 Å and 2 Sr at 2.60 and 2.61 Å"}, "shortest_distances_of_other_pairs_Å": {"Sr–Cu": 3.45, "Sr–Np": 3.5, "Sr–Sr": 3.81, "Cu–Np": 3.98}, "lowest_mixture_of_other_formulas": [{"formula": "Sr2NpO5", "space_group": "P2_1/c", "share_of_atoms": 0.8, "formation_energy_eV_per_atom": -3.284, "structure_is_by_analogy": true}, {"formula": "CuO", "space_group": "C2/c", "share_of_atoms": 0.2, "formation_energy_eV_per_atom": -0.771, "structure_is_from": "the Materials Project"}], "energy_above_that_mixture_meV_per_atom": 31}, "notes_on_the_results": {"notes": ["Through its 7 O, Sr shares edges with 4 Sr, 3 Cu and 3 Np, and corners with 2 Sr, 1 Cu and 1 Np. Through its 6 O, Cu shares edges with 6 Sr, and corners with 2 Sr and 6 Np. Through its 6 O, Np shares edges with 6 Sr, and corners with 2 Sr and 6 Cu."]}, "run_times": {"relaxation_and_ground_state": ["The learned potential PET-OMat, first guess at the structure, which DFT may not use (10 atoms): 14 s on 4 vCPUs (AMD EPYC).", "r²SCAN single point, 13 runs: from 9 s (10 atoms, 48 k-points, light settings) to 51 s (20 atoms, 24 k-points, spin-polarised, light settings) on 4 vCPUs (Intel Xeon), summing to 5.2 min.", "r²SCAN single point, 11 runs (spin-polarised): from 11 s (10 atoms, 48 k-points, light settings) to 67 s (20 atoms, 150 k-points) on 16 vCPUs (Intel Xeon), summing to 5.8 min.", "r²SCAN relaxation (10 atoms, 4×4×4 k-mesh, spin-polarised, 9 steps): 66 s on 16 vCPUs (Intel Xeon).", "r²SCAN single point with band energies, 3 runs (20 atoms, spin-polarised): from 23 s (24 k-points, bands at 13 k-points) to 80 s (150 k-points, bands at 66 k-points) on 16 vCPUs (Intel Xeon), summing to 3.0 min.", "r²SCAN+SOC single point with band energies (20 atoms, 24 k-points, bands at 13 k-points): 1.8 min on 16 vCPUs (Intel Xeon).", "Together these used 3.5 vCPU-hours."]}}